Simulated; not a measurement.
{"formula": "Ta2CrB6", "space_group": "P6/mmm", "property": "relaxed structure and formation energy", "method": {"name": "r²SCAN", "program": "dft", "known_error": "On magnetic metals in our tests, it missed measured formation enthalpies by 0.08 eV per atom and volumes by 2% on average. Its competing phases and elements may have used one too. Put on one zero, their energies agreed within 0.13 meV per atom in nine of ten, but about one magnetic run in fifty ended in another state."}, "notes": ["A learned potential took the relaxation's first steps, and DFT finished it. No distortion of lower symmetry was looked for, except any that an order of spins or orbitals brings, so the crystal may be unstable against one.", "The values with spin–orbit coupling rest on a further run, with no atom moved and the spins started along c. All the others leave it out.", "The hull is built from a list of measured and predicted phases of these elements, in the same method. Most of those were relaxed by a learned potential and then loosely by DFT, which in a few left the potential's cell as it was.", "In our tests the cohesive energies of 22 transition metals missed by 0.4 eV per atom on average, and a compound carries its elements' errors in proportion.", "The states at the Fermi level are averaged over about 0.1 eV.", "A label such as B1 counts that element's sites, in the structure's order.", "The formation energy is relative to bcc Ta, antiferromagnetic bcc Cr and α-rhombohedral B.", "Our list of phases has no other structure of this formula, so none was compared.", "r²SCAN puts the magnetic metals Cr, Fe and Co too low in energy beside many of their compounds, so one that has been made can seem unstable, most of all where that element is among its competing phases. In our tests, the formation energies of CoSb, Co₂P, Zr₂Co, HfCo₂, FeGe, FeSi and Cr₃Si lay about 0.1 to 0.2 eV per atom above measured ones, but those of Pt's alloys with Cr or Fe (CrPt₃, FePt, FePt₃ and Fe₃Pt) lay about as far below.", "r²SCAN can give a metal moments that are too large, or that the real one lacks, and can choose the wrong order."], "structure": {"cell": {"a": 3.066, "c": 9.673}, "sites": [["Ta", "2e", 0, 0, 0.331], ["Cr", "1a", 0, 0, 0], ["B", "2d", "1/3", "2/3", 0.5], ["B", "4h", "1/3", "2/3", 0.1568]], "relaxed_in": "r²SCAN", "before_relaxation": {"source": "a calculated one, made by putting other elements into a structure from the Materials Project or the Crystallography Open Database and relaxing it with the learned potential PET-OMat", "space_group": "P6/mmm", "cell": {"a": 3.084, "c": 9.523}, "sites": [["Ta", "2e", 0, 0, 0.3215], ["Cr", "1a", 0, 0, 0], ["B", "2d", "1/3", "2/3", 0.5], ["B", "4h", "1/3", "2/3", 0.1519]]}}, "values": {"formation_energy_eV_per_atom": -0.601, "energy_above_hull_meV_per_atom": 35, "cohesive_energy_eV_per_atom": 6.88, "band_gap_eV": 0.0, "states_at_fermi_level_per_eV_per_atom": 0.2, "unenhanced_sommerfeld_coefficient_mJ_per_K2_per_mol_of_atoms": 0.47, "density_g_per_cm3": 10.09, "volume_Å3_per_atom": 8.75, "magnetic_order": "ferromagnetic", "kind_of_order_is_decided_in_this_method": true, "net_moment_μB_per_formula_unit": 2.45, "formation_energy_with_spin_orbit_eV_per_atom": -0.597, "band_gap_with_spin_orbit_eV": 0.0, "states_at_fermi_level_with_spin_orbit_per_eV_per_atom": 0.2, "dimensions_of_bonding": 3, "is_polar": false, "nearest_neighbours_Å": {"B–B": 1.77, "Cr–B": 2.33, "Ta–B": 2.41}, "neighbours": {"Ta": "12 B (6 at 2.41 and 6 at 2.44 Å), 7 Ta (6 at 3.07 and 1 at 3.27 Å) and 1 Cr at 3.20 Å", "Cr": "12 B at 2.33 Å, 6 Cr at 3.07 Å and 2 Ta at 3.20 Å", "B1": "3 B at 1.77 Å and 6 Ta at 2.41 Å", "B2": "3 B at 1.77 Å, 3 Cr at 2.33 Å and 3 Ta at 2.44 Å"}, "lowest_mixture_of_other_formulas": [{"formula": "Ta5B12", "space_group": "R-3m", "share_of_atoms": 0.756, "formation_energy_eV_per_atom": -0.711, "structure_is_from": "our own calculations"}, {"formula": "CrB", "space_group": "I4_1/amd", "share_of_atoms": 0.178, "formation_energy_eV_per_atom": -0.424, "structure_is_from": "the Materials Project"}, {"formula": "CrB2", "space_group": "P6/mmm", "share_of_atoms": 0.067, "formation_energy_eV_per_atom": -0.351, "structure_is_from": "the Materials Project"}], "energy_above_that_mixture_meV_per_atom": 35}, "run_times": {"relaxation_and_ground_state": ["r²SCAN single point, 8 runs: from 7 s (9 atoms, 676 k-points, light settings) to 21 s (9 atoms, 1,536 k-points, spin-polarised) on 4 vCPUs (AMD EPYC), summing to 1.7 min.", "r²SCAN single point, 6 runs (spin-polarised): from 10 s (18 atoms, 768 k-points) to 29 s (36 atoms, 192 k-points, light settings) on 16 vCPUs (AMD EPYC), summing to 1.7 min.", "r²SCAN relaxation, 5 runs (spin-polarised): from 10 s (9 atoms, 576 k-points, 6 steps) to 17 s (18 atoms, 768 k-points, 6 steps) on 16 vCPUs (AMD EPYC), summing to 65 s.", "r²SCAN single point with band energies (9 atoms, 1,536 k-points, bands at 212 k-points, spin-polarised): 13 s on 16 vCPUs (AMD EPYC).", "r²SCAN single point with density of states (9 atoms, 300 k-points, 2,400-point k-mesh for the density of states, spin-polarised): 7 s on 16 vCPUs (Intel Xeon).", "r²SCAN+SOC single point with density of states (9 atoms, 300 k-points, 2,400-point k-mesh for the density of states): 27 s on 16 vCPUs (AMD EPYC).", "Together these used 63 vCPU-minutes."]}}